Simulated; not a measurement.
{"series": "Exchange of hydroxide, oxide or water for C₅H₈O₂, to give Ti(IV) with n × acetylacetonate, at a net charge of +2", "what_changes": "the number of ligands, n", "about": "These values are gathered from the members' own records, and the series may have further members that aren't given here. A pair of members is compared in the methods that have both. The methods disagree on it if two put it in opposite orders, each by more than any stated margin, and it's otherwise too close to tell if one is within that margin. Signs are counted likewise. A percentage is null where the mean size is within the margin. Agreement between methods doesn't show that they're right.", "quantities": [{"quantity": "log₁₀ K of exchange, with 12 outer waters", "methods_and_checks": ["Single points in def2-TZVPD and SMD water, with any CCSD(T) in a local approximation (DLPNO) and near its basis limit, on B3LYP-D4's structures and vibrations of the lowest forms that a learned potential proposed, at 25 °C. Any CCSD(T) has ωB97M-V's outer waters. All methods share their arrangements, which scatter by about 6 kJ/mol a solute, so small differences between members may be chance. We found too few measured constants of this sort to check it. As a rough guide, this is the check of our binding constants. Against 553 binding constants that were measured, or follow from measured constants, ωB97M-V's values with 12 outer waters were 2.5 powers of ten off on average (50% of their mean size), with a mean error of +1.8.", {"for": ["n = 1"], "about": "The local approximation can err more for a metal's oxo ions than for other species. On seven such reactions it was within 0.04 eV of canonical CCSD(T) for four, and off by 1.0, 2.2 and 2.3 powers of ten for the rest, the last being for HMnO₄'s pKa with no outer waters, which it puts at −2.0 against the canonical −4.3 (about 50% off)."}], "members": [{"member": "n = 1", "note": "[TiO(H₂O)₅]²⁺ + C₅H₈O₂ ⇌ [Ti(C₅H₇O₂)(OH)(H₂O)₃]²⁺ + 2 H₂O.", "ωB97M-V": 3.9, "PBE0-D3(BJ)": 6.9, "r²SCAN-D4": 9.6}, {"member": "n = 2", "note": "[Ti(C₅H₇O₂)(OH)(H₂O)₃]²⁺ + C₅H₈O₂ ⇌ [Ti(C₅H₇O₂)₂(H₂O)₂]²⁺ + 2 H₂O.", "ωB97M-V": -0.6, "PBE0-D3(BJ)": 3.1, "r²SCAN-D4": 3.5}]}, {"quantity": "log₁₀ K of exchange, with no outer waters", "methods_and_checks": ["Single points in def2-TZVPD and SMD water, with any CCSD(T) in a local approximation (DLPNO) and near its basis limit, on B3LYP-D4's structures and vibrations of the lowest forms that a learned potential proposed, at 25 °C. Each species' form was chosen by ωB97M-V, allowing for outer waters, and so needn't be its lowest without them, or in another method. We found too few measured constants of this sort to check it. As a rough guide, this is the check of our binding constants. Against 553 binding constants that were measured, or follow from measured constants, ωB97M-V's values with no outer waters were 9.3 powers of ten off on average (185% of their mean size), with a mean error of +9.3.", {"for": ["n = 1"], "about": "The local approximation can err more for a metal's oxo ions than for other species. On seven such reactions it was within 0.04 eV of canonical CCSD(T) for four, and off by 1.0, 2.2 and 2.3 powers of ten for the rest, the last being for HMnO₄'s pKa with no outer waters, which it puts at −2.0 against the canonical −4.3 (about 50% off)."}], "members": [{"member": "n = 1", "note": "[TiO(H₂O)₅]²⁺ + C₅H₈O₂ ⇌ [Ti(C₅H₇O₂)(OH)(H₂O)₃]²⁺ + 2 H₂O.", "ωB97M-V": 1.8, "PBE0-D3(BJ)": 5.6, "r²SCAN-D4": 7.6, "LC-ωPBE-D3(BJ)": 0.2}, {"member": "n = 2", "note": "[Ti(C₅H₇O₂)(OH)(H₂O)₃]²⁺ + C₅H₈O₂ ⇌ [Ti(C₅H₇O₂)₂(H₂O)₂]²⁺ + 2 H₂O.", "ωB97M-V": 1.0, "PBE0-D3(BJ)": 3.9, "r²SCAN-D4": 4.5, "LC-ωPBE-D3(BJ)": -0.1}]}, {"quantity": "the product's shortest bond from the centre to that ligand, in Å", "methods_and_checks": ["B3LYP-D4 in C-PCM water, with no outer waters. Each species' form was chosen by ωB97M-V, allowing for outer waters, and so needn't be its lowest without them, or in another method."], "members": [{"member": "n = 1", "note": "In [Ti(C₅H₇O₂)(OH)(H₂O)₃]²⁺.", "B3LYP-D4": 1.907}, {"member": "n = 2", "note": "In [Ti(C₅H₇O₂)₂(H₂O)₂]²⁺.", "B3LYP-D4": 1.861}]}]}